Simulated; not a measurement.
{"formula": "Nb2PS10", "space_group": "P2_12_12", "property": "phonon spectrum", "method": {"name": "harmonic phonons by finite displacements in r²SCAN+rVV10", "program": "The DFT code for the forces and phonopy 4.13 for the interpolation, with our own scripts for the force constants and sums", "known_error": "In our tests of r²SCAN on insulators without moments, the highest optical frequency at Γ, without any longitudinal shift, was typically 1.3% from the measured one (91 crystals) and the entropy at 298 K 1.2% (62), with nine in ten within about 6 and 4%, but one soft polar mode was 30% too low."}, "notes": ["The force constants are from frozen waves at 8 distinct wavevectors, on a superlattice that is at least 14 Å across.", "The LO–TO splitting is from Born charges and ε∞ found by perturbation theory with r²SCAN.", "The sums over the modes are given whether or not the crystal survives to each temperature, and leave out anharmonicity and thermal expansion.", "An instability between the calculated wavevectors could be missed, as could a weak one to a uniform strain.", "The Debye temperature is that of a Debye spectrum with the same mean frequency, and can lie far from the usual one, which rests on the sound waves.", "The dispersion's lines are in the reciprocal axes of the conventional cell, and run from Γ up to the wave that doubles the primitive cell. A point with * is interpolated, which is least sure for the lowest branches, and can make a real mode imaginary. At ζ = 0 the longitudinal modes have their shift for that direction. Only the lowest and the highest modes are listed, and … stands for the rest.", "Wavevectors q are in the reciprocal axes of the conventional cell.", "The remaining notes are on the crystal's structure and ground state.", "The gap in r²SCAN+rVV10 is typically 20 to 30% too narrow, by our tests."], "values": {"has_imaginary_modes": false, "highest_frequency_cm-1": 624, "optical_frequencies_at_gamma_cm-1": [24, 30, 39, 44, 47, 56, 67, 70, 71, 72, 76, 78, 84, 84, 86, 92, 103, 103, 107, 114, 115, 120, 120, 123, 123, 127, 130, 130, 132, 133, 136, 147, 149, 150, 150, 150, 157, 158, 158, 162, 164, 169, 172, 176, 181, 185, 187, 195, 198, 202, 204, 204, 208, 212, 215, 215, 226, 228, 232, 233, 233, 234, 236, 239, 244, 247, 248, 249, 250, 251, 252, 252, 253, 257, 258, 258, 258, 261, 262, 266, 266, 269, 271, 273, 274, 277, 280, 285, 289, 291, 294, 294, 296, 297, 298, 304, 304, 307, 308, 310, 313, 313, 314, 326, 326, 330, 330, 332, 333, 336, 336, 338, 340, 343, 344, 353, 356, 362, 363, 363, 366, 370, 371, 405, 409, 409, 410, 461, 461, 509, 515, 533, 533, 546, 547, 547, 548, 554, 556, 558, 558, 563, 564, 565, 566, 570, 572, 577, 579, 611, 614, 620, 624], "frequencies_at_zone_boundary_cm-1": {"q = (0, 1/2, 0)": [16, 16, 21, 21, 32, 32, 44, 44, 62, 62, 70, 70, 71, 71, 79, 79, 89, 89, 96, 96, 109, 109, 113, 113, 121, 121, 123, 123, 126, 126, 133, 133, 135, 135, 149, 149, 150, 150, 152, 152, 160, 160, 162, 162, 171, 171, 178, 178, 187, 187, 198, 198, 203, 203, 204, 204, 214, 214, 221, 221, 230, 230, 233, 233, 235, 235, 242, 242, 248, 248, 249, 249, 251, 251, 253, 253, 257, 257, 259, 259, 262, 262, 267, 267, 269, 269, 273, 273, 278, 278, 289, 289, 292, 292, 296, 296, 298, 298, 306, 306, 306, 306, 311, 311, 313, 313, 326, 326, 330, 330, 333, 333, 336, 336, 339, 339, 344, 344, 355, 355, 362, 362, 365, 365, 370, 370, 407, 407, 410, 410, 461, 461, 516, 516, 533, 533, 547, 547, 548, 548, 556, 556, 557, 557, 564, 564, 565, 565, 572, 572, 578, 578, 612, 612, 623, 623], "q = (0, 0, 1/2)": [24, 34, 35, 41, 45, 47, 49, 53, 53, 60, 69, 69, 72, 73, 75, 77, 79, 85, 89, 93, 98, 104, 111, 115, 118, 119, 127, 128, 128, 130, 132, 136, 137, 143, 145, 146, 147, 149, 155, 157, 158, 161, 162, 164, 169, 174, 176, 186, 187, 190, 196, 197, 199, 201, 204, 210, 213, 216, 217, 228, 228, 230, 231, 232, 235, 236, 238, 242, 244, 247, 249, 250, 252, 252, 253, 253, 257, 258, 258, 258, 261, 261, 264, 267, 267, 268, 273, 274, 277, 278, 285, 287, 292, 294, 295, 299, 300, 300, 304, 305, 306, 308, 310, 313, 313, 313, 326, 326, 332, 332, 333, 335, 336, 337, 338, 340, 345, 348, 353, 357, 362, 363, 364, 366, 370, 371, 406, 409, 409, 411, 461, 461, 509, 511, 533, 534, 546, 547, 548, 549, 556, 556, 558, 559, 561, 562, 564, 567, 570, 571, 577, 579, 612, 614, 616, 618], "q = (1/2, 0, 0)": [26, 26, 28, 28, 36, 36, 50, 50, 62, 62, 73, 73, 77, 77, 81, 81, 89, 89, 92, 92, 98, 98, 109, 109, 118, 118, 122, 122, 126, 126, 134, 134, 136, 136, 144, 144, 148, 148, 158, 158, 159, 159, 160, 160, 172, 172, 176, 176, 190, 190, 200, 200, 202, 202, 206, 206, 214, 214, 220, 220, 228, 228, 234, 234, 235, 235, 242, 242, 247, 247, 250, 250, 252, 252, 256, 256, 257, 257, 258, 258, 260, 260, 264, 264, 269, 269, 274, 274, 277, 277, 285, 285, 292, 292, 296, 296, 298, 298, 304, 304, 308, 308, 313, 313, 315, 315, 328, 328, 330, 330, 333, 333, 335, 335, 337, 337, 339, 339, 360, 360, 364, 364, 366, 366, 366, 366, 407, 407, 409, 409, 461, 461, 511, 511, 533, 533, 547, 547, 548, 548, 555, 555, 558, 558, 563, 563, 566, 566, 571, 571, 578, 578, 620, 620, 621, 621], "q = (1/2, 1/2, 0)": [28, 28, 30, 30, 33, 33, 47, 47, 62, 62, 73, 73, 78, 78, 86, 86, 87, 87, 92, 92, 98, 98, 110, 110, 113, 113, 123, 123, 129, 129, 132, 132, 135, 135, 146, 146, 148, 148, 158, 158, 160, 160, 160, 160, 170, 170, 180, 180, 185, 185, 200, 200, 202, 202, 208, 208, 214, 214, 220, 220, 227, 227, 234, 234, 236, 236, 244, 244, 246, 246, 251, 251, 252, 252, 256, 256, 256, 256, 258, 258, 259, 259, 268, 268, 268, 268, 274, 274, 277, 277, 286, 286, 292, 292, 297, 297, 298, 298, 306, 306, 306, 306, 313, 313, 314, 314, 329, 329, 329, 329, 334, 334, 334, 334, 338, 338, 338, 338, 362, 362, 363, 363, 366, 366, 366, 366, 407, 407, 409, 409, 461, 461, 512, 512, 533, 533, 547, 547, 548, 548, 556, 556, 557, 557, 564, 564, 565, 565, 571, 571, 578, 578, 617, 617, 623, 623], "q = (0, 1/2, 1/2)": [34, 34, 37, 37, 44, 44, 50, 50, 53, 53, 69, 69, 73, 73, 78, 78, 85, 85, 89, 89, 100, 100, 115, 115, 116, 116, 127, 127, 130, 130, 134, 134, 138, 138, 145, 145, 148, 148, 156, 156, 162, 162, 163, 163, 171, 171, 181, 181, 188, 188, 197, 197, 201, 201, 204, 204, 215, 215, 223, 223, 230, 230, 230, 230, 235, 235, 241, 241, 245, 245, 249, 249, 252, 252, 253, 253, 258, 258, 258, 258, 262, 262, 264, 264, 268, 268, 274, 274, 277, 277, 287, 287, 293, 293, 297, 297, 300, 300, 306, 306, 306, 306, 311, 311, 313, 313, 326, 326, 332, 332, 334, 334, 336, 336, 339, 339, 347, 347, 355, 355, 362, 362, 365, 365, 370, 370, 407, 407, 411, 411, 461, 461, 510, 510, 533, 533, 547, 547, 548, 548, 557, 557, 557, 557, 563, 563, 564, 564, 571, 571, 578, 578, 612, 612, 617, 617], "q = (1/2, 0, 1/2)": [35, 35, 40, 40, 44, 44, 51, 51, 57, 57, 66, 66, 76, 76, 79, 79, 91, 91, 93, 93, 97, 97, 105, 105, 115, 115, 122, 122, 129, 129, 137, 137, 140, 140, 145, 145, 147, 147, 156, 156, 158, 158, 163, 163, 170, 170, 179, 179, 188, 188, 199, 199, 204, 204, 208, 208, 214, 214, 221, 221, 229, 229, 234, 234, 234, 234, 242, 242, 246, 246, 250, 250, 251, 251, 254, 254, 257, 257, 258, 258, 260, 260, 264, 264, 270, 270, 274, 274, 276, 276, 284, 284, 292, 292, 297, 297, 302, 302, 305, 305, 307, 307, 313, 313, 313, 313, 329, 329, 330, 330, 335, 335, 337, 337, 338, 338, 339, 339, 361, 361, 364, 364, 366, 366, 366, 366, 408, 408, 410, 410, 461, 461, 510, 510, 533, 533, 547, 547, 548, 548, 556, 556, 559, 559, 562, 562, 565, 565, 571, 571, 578, 578, 613, 613, 617, 617], "q = (1/2, 1/2, 1/2)": [36, 36, 41, 41, 43, 43, 50, 50, 53, 53, 70, 70, 77, 77, 81, 81, 89, 89, 92, 92, 96, 96, 107, 107, 116, 116, 120, 120, 129, 129, 138, 138, 138, 138, 145, 145, 147, 147, 157, 157, 158, 158, 164, 164, 170, 170, 181, 181, 187, 187, 200, 200, 201, 201, 209, 209, 214, 214, 222, 222, 228, 228, 233, 233, 235, 235, 243, 243, 245, 245, 251, 251, 251, 251, 254, 254, 256, 256, 258, 258, 259, 259, 266, 266, 269, 269, 274, 274, 275, 275, 285, 285, 291, 291, 298, 298, 301, 301, 305, 305, 307, 307, 313, 313, 313, 313, 329, 329, 329, 329, 336, 336, 336, 336, 339, 339, 339, 339, 363, 363, 363, 363, 366, 366, 366, 366, 408, 408, 410, 410, 461, 461, 510, 510, 533, 533, 547, 547, 548, 548, 557, 557, 557, 557, 563, 563, 564, 564, 571, 571, 577, 577, 613, 613, 617, 617]}, "dispersion_cm-1": {"(ζ, 0, 0)": {"ζ = 0": [0, 0, 0, 24, 30, 39, 44, 47, 56, 67, 70, 71, 72, 76, 78, 84, 84, "…", 579, 614, 619, 620, 624], "ζ = 1/4*": [13, 14, 27, 33, 38, 40, 44, 47, 53, 57, 65, 72, 76, 78, 81, "…", 578, 617, 619, 620, 624], "ζ = 1/2": [26, 26, 28, 28, 36, 36, 50, 50, 62, 62, 73, 73, 77, 77, 81, 81, 89, 89, 92, 92, 98, 98, 109, 109, 118, 118, 122, 122, 126, 126, "…", 566, 566, 571, 571, 578, 578, 620, 620, 621, 621]}, "(0, ζ, 0)": {"ζ = 0": [0, 0, 0, 24, 30, 39, 44, 47, 56, 67, 70, 71, 72, 76, 78, 84, 84, "…", 579, 611, 614, 621, 624], "ζ = 1/4*": [9, 12, 17, 22, 28, 39, 44, 44, 57, 67, 68, 70, 71, 75, 77, "…", 579, 611, 614, 621, 624], "ζ = 1/2": [16, 16, 21, 21, 32, 32, 44, 44, 62, 62, 70, 70, 71, 71, 79, 79, 89, 89, 96, 96, 109, 109, 113, 113, 121, 121, 123, 123, 126, 126, "…", 565, 565, 571, 571, 578, 578, 612, 612, 623, 623]}, "(0, 0, ζ)": {"ζ = 0": [0, 0, 0, 24, 30, 39, 44, 47, 56, 67, 70, 71, 72, 76, 78, 84, 84, "…", 581, 611, 614, 620, 624], "ζ = 1/4*": [18, 24, 29, 33, 37, 41, 46, 49, 54, 67, 68, 69, 73, 74, 77, "…", 580, 611, 615, 617, 621], "ζ = 1/2": [24, 34, 35, 41, 45, 47, 49, 53, 53, 60, 69, 69, 72, 73, 75, "…", 579, 612, 613, 616, 618]}}, "density_of_states": {"bin_width_cm-1": 40, "percent_of_modes": [3, 6, 7, 10, 7, 9, 15, 10, 9, 4, 3, 1, 1, 6, 5, 3]}, "mean_frequency_cm-1": 276, "mean_frequency_by_element_cm-1": {"Nb": 236, "P": 411, "S": 271}, "debye_temperature_of_the_mean_frequency_K": 530, "widest_gap_cm-1": 50, "branch_groups": [{"branches": 106, "range_cm-1": [0, 319], "kinetic_energy_percent": {"S": 82, "Nb": 13}}, {"branches": 20, "range_cm-1": [326, 371], "kinetic_energy_percent": {"S": 51, "Nb": 49}}, {"branches": 4, "range_cm-1": [405, 411], "kinetic_energy_percent": {"S": 91}}, {"branches": 2, "range_cm-1": [461, 461], "kinetic_energy_percent": {"S": 99}}, {"branches": 2, "range_cm-1": [509, 517], "kinetic_energy_percent": {"P": 51, "S": 49}}, {"branches": 2, "range_cm-1": [533, 535], "kinetic_energy_percent": {"P": 50, "S": 50}}, {"branches": 16, "range_cm-1": [546, 581], "kinetic_energy_percent": {"S": 84, "P": 15}}, {"branches": 4, "range_cm-1": [611, 624], "kinetic_energy_percent": {"P": 62, "S": 38}}], "zero_point_energy_meV_per_atom": 51.3, "vibrational_free_energy_meV_per_atom": {"50 K": 51, "100 K": 48, "200 K": 35, "298 K": 14, "600 K": -92, "1000 K": -289}, "vibrational_entropy_J_per_K_mol_atoms": {"50 K": 2.6, "100 K": 7.4, "200 K": 17.2, "298 K": 25.0, "600 K": 40.9, "1000 K": 53.3}, "isochoric_heat_capacity_J_per_K_mol_atoms": {"50 K": 4.2, "100 K": 10.3, "200 K": 17.8, "298 K": 21.0, "600 K": 23.8, "1000 K": 24.5}, "isochoric_specific_heat_at_298_K_J_per_g_K": 0.508, "mean_on_site_force_constant_N_per_m": {"Nb": 383, "P": 382, "S": 181}, "rms_displacement_along_one_axis_at_298_K_Å": {"Nb": 0.105, "P": 0.119, "S": 0.132}, "rms_displacement_along_one_axis_at_0_K_Å": {"Nb": 0.037, "P": 0.049, "S": 0.056}, "rms_displacement_by_axis_at_298_K_Å": {"Nb": {"a": 0.082, "b": 0.107, "c": 0.123}, "P": {"a": 0.1, "b": 0.129, "c": 0.126}, "S": {"a": 0.113, "b": 0.135, "c": 0.145}}}, "structure": {"cell": {"a": 12.991, "b": 13.84, "c": 7.195}, "sites": [["Nb", "4c", 0.0827, 0.2457, 0.4394], ["Nb", "4c", 0.2093, 0.748, 0.4314], ["P", "4c", 0.0571, 0.6539, 0.1226], ["S", "4c", 0.0601, 0.6187, 0.3997], ["S", "4c", 0.0663, 0.8128, 0.6464], ["S", "4c", 0.0655, 0.8765, 0.3901], ["S", "4c", 0.0716, 0.5327, 0.9455], ["S", "4c", 0.0736, 0.2718, 0.0804], ["S", "4c", 0.1508, 0.357, 0.6815], ["S", "4c", 0.1704, 0.1074, 0.596], ["S", "4c", 0.1902, 0.7238, 0.0713], ["S", "4c", 0.2001, 0.3869, 0.4196], ["S", "4c", 0.2211, 0.1325, 0.3328]], "relaxed_in": "r²SCAN+rVV10", "starting_structure": "a measured one from the Crystallography Open Database"}, "ground_state": {"method": "r²SCAN+rVV10", "program": "dft", "energy_above_hull_meV_per_atom": 0, "magnetic_order": "none"}, "notes_on_the_results": {"notes": ["The optical frequencies at Γ are without the shift of the longitudinal modes, which takes none above the highest.", "The zone's boundary is listed only where a wave doubles the cell. The softest mode there has 59% of its kinetic energy on S and 35% on Nb, and moves the atoms mostly along c."]}, "run_times": {"this_property": ["r²SCAN+rVV10 single point, 352 runs: from 30 s (52 atoms, 32 k-points) to 6.4 min (104 atoms, 16 k-points) on 16 vCPUs, summing to 11 h.", "r²SCAN DFPT permittivity and Born charges with their ground state (52 atoms, 16 k-points, further k-points of its own for the field's response): 6 s on one H100 GPU.", "phonopy, phonon spectrum and thermal properties from given force constants (52 atoms): 10 s on 4 vCPUs (AMD EPYC).", "phonopy, phonon density of states from given force constants (52 atoms): 4 s on 4 vCPUs (AMD EPYC).", "phonopy, phonon dispersion from given force constants (52 atoms): 2 s on 4 vCPUs (AMD EPYC).", "Together these used 179 vCPU-hours and 6 s of an H100."]}}